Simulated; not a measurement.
{"formula": "Ag2In2Te3S", "space_group": "C2", "property": "quasiparticle band gap", "method": {"name": "G₀W₀ from r²SCAN with the DFT code's correction for the incomplete basis, without phonons or spin–orbit coupling, but for the values that name the coupling", "program": "The DFT code, with the basis correction from", "known_error": "In our tests on 29 compounds of Ag, G₀W₀ from r²SCAN with the basis correction and the self-energy's diagonal alone missed 16 measured band gaps by 0.2 eV on average (by 7% in the median) and by 0.4 at worst, and was too wide in 4 and too narrow in 12. It lay from 0.27 eV below to 0.70 eV above the 13 measured optical gaps, which excitons can lower, and differed from them by 9% in the median. Spin–orbit coupling was included in those tests."}, "notes": ["For the gap with spin–orbit coupling, each band edge is moved as the coupling moves it in r²SCAN."], "values": {"band_gap_eV": 1.2, "gap_type": "direct", "valence_top_at": "Γ", "conduction_bottom_at": "Γ", "least_direct_gap_eV": 1.2, "numerical_error_eV": 0.26, "quasiparticle_weight_at_valence_top": 0.74, "quasiparticle_weight_at_conduction_bottom": 0.77, "gap_between_the_same_states_in_r²SCAN_eV": 0.63, "gap_between_the_same_states_with_bare_exchange_eV": 6.1, "band_gap_with_spin_orbit_eV": 1.09, "least_direct_gap_with_spin_orbit_eV": 1.09}, "structure": {"cell": {"a": 13.753, "b": 6.366, "c": 6.272, "beta": 116.12}, "sites": [["Ag", "4c", 0.1113, 0, 0.8247], ["In", "4c", 0.1216, 0.4691, 0.3816], ["Te", "2a", 0, 0.735, 0], ["Te", "4c", 0.248, 0.2225, 0.2353], ["S", "2b", 0, 0.2532, 0.5]], "relaxed_in": "r²SCAN+rVV10", "starting_structure": "a calculated one, made by putting other elements into a structure from the Materials Project or the Crystallography Open Database and relaxing it with the learned potential PET-OMat"}, "ground_state": {"method": "r²SCAN+rVV10", "program": "dft", "energy_above_hull_meV_per_atom": 22, "band_gap_eV": 0.6, "band_gap_with_spin_orbit_eV": 0.49, "magnetic_order": "none"}, "notes_on_the_results": {"notes": ["G₀W₀ starts from r²SCAN without rVV10, whose gap on this structure is 0.63 eV.", "On 64 k-points, with the screening and the empty bands cut off at 100 eV, G₀W₀'s gap is an unconverged 0.97 eV between the final edge states. Extrapolating the mesh, from 32 and 64 points, changes that by +0.06 eV. The DFT code's own correction for the incomplete basis, taken from two further runs on that finer mesh, one without it and one with it and with the program's own choice of bands and screening cutoff, changes it by +0.17 eV. The numerical error is about ±0.26 eV, mostly from the basis. The basis's share of that error isn't measured for this crystal, but is taken as 40% of the correction, and at least 0.25 eV.", "The compact d levels of Ag converge very slowly with the basis in GW, so where they form a band edge, the gap rests on the DFT code's correction for that basis, and may be off by a few tenths of an eV.", "As is usual, this G₀W₀ takes only the self-energy's diagonal, and linearises the quasiparticle equation. The weights Z are from the runs without the basis correction.", "The DFT code gives the quasiparticle levels and their correction for the basis, and our own scripts extrapolate them in k-points and interpolate them onto a denser mesh of k-points."]}, "run_times": {"this_property": ["G₀W₀@r²SCAN quasiparticle energies with their ground state (8 atoms, 32 k-points, 619 bands, 100 eV screening cutoff): 27 s on 16 vCPUs (AMD EPYC).", "G₀W₀@r²SCAN quasiparticle energies with their ground state (8 atoms, 4×4×4 k-mesh, 619 bands, 100 eV screening cutoff): 47 s on 60 vCPUs (Intel Xeon).", "r²SCAN+rVV10 single point with band energies, 2 runs (8 atoms, 96 k-points): 10 s (bands at 2 k-points) and 12 s (bands at 14 k-points) on 4 vCPUs (AMD EPYC).", "G₀W₀@r²SCAN quasiparticle energies without the basis correction, with their ground state (8 atoms, 4×4×4 k-mesh, 619 bands, 100 eV screening cutoff): 11 min on 4 vCPUs (Intel Xeon).", "G₀W₀@r²SCAN quasiparticle energies with the basis correction, with their ground state (8 atoms, 4×4×4 k-mesh, 373 bands, 100 eV screening cutoff): 4.3 min on 4 vCPUs (Intel Xeon).", "r²SCAN single point, 2 runs (8 atoms): 9 s (36 k-points) and 50 s (147 k-points) on 4 vCPUs.", "r²SCAN single point with band energies, 2 runs (8 atoms, 96 k-points): 18 s (bands at 5 k-points) and 88 s (bands at 141 k-points) on 4 vCPUs (Intel Xeon).", "r²SCAN+SOC single point with band energies (8 atoms, 60 k-points, with a search for the band edges over many further k-points): 21 s on 16 vCPUs (AMD EPYC).", "r²SCAN single point with band energies (8 atoms, 96 k-points, bands at 2 k-points): 11 s on 4 vCPUs (AMD EPYC).", "Together these used 2.2 vCPU-hours."]}}